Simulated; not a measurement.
{"formula": "YCoZn11", "space_group": "C2/m", "property": "relaxed structure and formation energy", "method": {"name": "r²SCAN", "program": "dft", "known_error": "On magnetic metals in our tests, it missed measured formation enthalpies by 0.08 eV per atom and volumes by 2% on average. Its competing phases and elements may have used any of our builds. Put on one zero, their energies agreed within 0.13 meV per atom in nine of ten, but about one magnetic run in fifty ended in another state."}, "notes": ["A learned potential took the relaxation's first steps, and DFT finished it. No distortion of lower symmetry was looked for, except any that an order of spins or orbitals brings, so the crystal may be unstable against one.", "The hull is built from a list of measured and predicted phases of these elements, in the same method. Most of those were relaxed by a learned potential and then loosely by DFT, which in a few left the potential's cell as it was.", "In our tests the cohesive energies of 22 transition metals missed by 0.4 eV per atom on average, and a compound carries its elements' errors in proportion.", "The states at the Fermi level are averaged over about 0.1 eV.", "A label such as Zn1 counts that element's sites, in the structure's order.", "The formation energy is relative to hcp Y (ferromagnetic in r²SCAN, unlike the real metal; the moments lower that metal by about 40 meV per Y atom), ferromagnetic fcc Co (lower in r²SCAN than its usual form) and hcp Zn.", "Our list of phases has no other structure of this formula, so none was compared.", "r²SCAN puts the magnetic metals Cr, Fe and Co too low in energy beside many of their compounds, so one that has been made can seem unstable, most of all where that element is among its competing phases. In our tests, the formation energies of CoSb, Co₂P, Zr₂Co, HfCo₂, FeGe, FeSi and Cr₃Si lay about 0.1 to 0.2 eV per atom above measured ones, but those of Pt's alloys with Cr or Fe (CrPt₃, FePt, FePt₃ and Fe₃Pt) lay about as far below.", "r²SCAN can give a metal moments that are too large, or that the real one lacks, and can choose the wrong order."], "values": {"formation_energy_eV_per_atom": -0.195, "energy_above_hull_meV_per_atom": 31, "cohesive_energy_eV_per_atom": 2.12, "band_gap_eV": 0.0, "states_at_fermi_level_per_eV_per_atom": 0.36, "unenhanced_sommerfeld_coefficient_mJ_per_K2_per_mol_of_atoms": 0.85, "density_g_per_cm3": 7.49, "volume_Å3_per_atom": 14.78, "magnetic_order": "antiferromagnetic", "kind_of_order_is_decided_in_this_method": true, "net_moment_μB_per_formula_unit": 0.0, "dimensions_of_bonding": 3, "is_polar": false, "nearest_neighbours_Å": {"Co–Zn": 2.5, "Zn–Zn": 2.51, "Y–Zn": 3.09}, "neighbours": {"Y": "18 Zn at 3.09 to 3.35 Å and 2 Co at 3.33 Å", "Co": "10 Zn (4 at 2.50, 2 at 2.51 and 4 at 2.60 Å) and 2 Y at 3.33 Å [icosahedron]", "Zn1": "2 Co at 2.51 Å, 8 Zn (4 at 2.53 and 4 at 2.68 Å) and 2 Y at 3.33 Å [icosahedron]", "Zn2": "10 Zn at 2.51 to 2.75 Å and 2 Y at 3.35 Å [icosahedron]", "Zn3": "1 Co at 2.50 Å, 9 Zn at 2.53 to 2.87 Å and 2 Y at 3.13 and 3.19 Å [distorted icosahedron]", "Zn4": "12 Zn at 2.59 to 3.20 Å, 1 Co at 2.60 Å and 1 Y at 3.09 Å"}, "lowest_mixture_of_other_formulas": [{"formula": "Y2Zn17", "space_group": "R-3m", "share_of_atoms": 0.731, "formation_energy_eV_per_atom": -0.283, "structure_is_from": "the Materials Project"}, {"formula": "Co2Zn3", "space_group": "P4_132", "share_of_atoms": 0.144, "formation_energy_eV_per_atom": -0.069, "structure_is_from": "our own calculations"}, {"formula": "Co2Zn11", "space_group": "I-43m", "share_of_atoms": 0.125, "formation_energy_eV_per_atom": -0.065, "structure_is_from": "the Materials Project"}], "energy_above_that_mixture_meV_per_atom": 31}, "structure": {"cell": {"a": 5.016, "b": 12.417, "c": 6.653, "beta": 111.97}, "sites": [["Y", "2a", 0, 0, 0], ["Co", "2c", 0, 0, 0.5], ["Zn", "2d", 0, 0.5, 0.5], ["Zn", "4e", 0.25, 0.25, 0], ["Zn", "8j", 0.1184, 0.3915, 0.2225], ["Zn", "8j", 0.1626, 0.1735, 0.3578]], "relaxed_in": "r²SCAN", "before_relaxation": {"source": "a calculated one from the Alexandria database", "space_group": "C2/m", "cell": {"a": 5.065, "b": 12.585, "c": 6.748, "beta": 111.97}, "sites": [["Y", "2a", 0, 0, 0], ["Co", "2c", 0, 0, 0.5], ["Zn", "2d", 0, 0.5, 0.5], ["Zn", "4e", 0.25, 0.25, 0], ["Zn", "8j", 0.1175, 0.3935, 0.2204], ["Zn", "8j", 0.1604, 0.1707, 0.359]]}}, "notes_on_the_results": {"notes": ["The relaxed crystal is itself among the listed phases, one from Alexandria."]}, "run_times": {"relaxation_and_ground_state": ["The learned potential PET-OMat, first guess at the structure, which DFT may not use (13 atoms): 10 s on 4 vCPUs (AMD EPYC).", "r²SCAN single point, 2 runs (13 atoms): 21 s (192 k-points, light settings) and 22 s (48 k-points, spin-polarised) on 4 vCPUs (AMD EPYC).", "r²SCAN single point, 9 runs (spin-polarised): from 13 s (13 atoms, 192 k-points, light settings) to 1.8 min (52 atoms, 48 k-points, light settings) on 16 vCPUs (AMD EPYC), summing to 6.9 min.", "r²SCAN relaxation, 3 runs (spin-polarised): from 33 s (13 atoms, 240 k-points, 5 steps) to 76 s (26 atoms, 240 k-points, 4 steps) on 16 vCPUs, summing to 2.5 min.", "r²SCAN single point with band energies (26 atoms, 240 k-points, bands at 200 k-points, spin-polarised): 2.4 min on 16 vCPUs (AMD EPYC).", "Together these used 3.2 vCPU-hours."]}}